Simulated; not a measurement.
{"formula": "CuZn2GaTe4", "space_group": "I-42m", "property": "band gap under pressure", "method": {"name": "r²SCAN+rVV10, from cells of slightly less and more volume with the shape and atoms relaxed, at 0 K", "program": "dft", "known_error": "In our tests of r²SCAN on nine mostly stiff crystals without moments, the gap's dE/d ln V was on average 1.0 eV from the measured one and its dE/dP 7 meV per GPa, though a soft crystal's error per GPa can be many times that."}, "notes": ["The slopes leave out spin–orbit coupling, which can change them.", "The remaining notes are on the crystal's structure and ground state.", "r²SCAN+rVV10 puts Cu's and Ag's filled d levels too high, so such a compound's gap is typically 0.6 to 1.1 eV too narrow, and can close.", "With spin–orbit coupling a gap in r²SCAN+rVV10 is usually too narrow, so it needn't be nearer the real one than the gap without."], "structure": {"cell": {"a": 6.043, "c": 12.049}, "sites": [["Cu", "2a", 0, 0, 0], ["Zn", "4d", 0, 0.5, 0.25], ["Ga", "2b", 0, 0, 0.5], ["Te", "8i", 0.245, 0.245, 0.1228]], "relaxed_in": "r²SCAN+rVV10", "starting_structure": "a calculated one from the Materials Project"}, "values": {"gap_slope_with_pressure_meV_per_GPa": null, "gap_slope_with_log_volume_eV": null, "least_direct_gap_slope_with_log_volume_eV": -4.65, "hydrostatic_bulk_modulus_GPa": 54.9}, "ground_state": {"method": "r²SCAN+rVV10", "program": "dft", "energy_above_hull_meV_per_atom": 5, "band_gap_eV": 1.18, "band_gap_with_spin_orbit_eV": 0.98, "magnetic_order": "none"}, "notes_on_the_results": {"notes": ["With 2% less and more volume (steps of 0.02 in ln V), and the shape and atoms relaxed, the pressure changes by +1.15 and −1.05 GPa, which is a bulk modulus of 54.9 GPa. Each 1% of volume changes a by 0.34% and c by 0.32%.", "The r²SCAN+rVV10 gap changes by +41 meV when squeezed and by −93 meV when stretched. Those make no single slope, as the bottom of the conduction bands moves to another k-point when squeezed. The squeezed side alone gives a dE/d ln V of −2.03 eV and the stretched side −4.67, and neither counts as a result.", "The least direct gap changes by +93 meV when squeezed and by −93 meV when stretched, so its dE/d ln V is −4.65 eV and its dE/dP is 84.8 meV per GPa."]}, "run_times": {"this_property": ["r²SCAN+rVV10 relaxation in a fixed cell, 3 runs (8 atoms, 200 k-points, 3 steps): 75 s to 2.0 min each on 4 vCPUs (Intel Xeon 6975P-C), summing to 4.8 min.", "r²SCAN+rVV10 relaxation in a fixed cell, 2 runs (8 atoms, 200 k-points, 1 step): 17 to 24 s each on 16 vCPUs.", "r²SCAN+rVV10 single point with band energies, 3 runs (8 atoms, 75 k-points): from 16 s (bands at 37 k-points) to 27 s (bands at 31 k-points) on 4 vCPUs (AMD EPYC), summing to 69 s.", "Together these used 35 vCPU-minutes."]}}